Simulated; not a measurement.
{"formula": "C19H16BrOP", "space_group": "P2_1", "property": "refractive index and optical absorption", "method": {"name": "r²SCAN+rVV10 by independent particles, moved to HSE06's gap, without excitons, local fields, phonons or spin–orbit coupling", "program": "dft", "known_error": "In our tests on three crystals of molecules or rare-gas atoms the refractive index was 6 to 9% too high, partly because their relaxed cells are denser than the measured ones."}, "notes": ["Local fields, which are strong in a molecule or a molecular ion, would lower the index most along its bonds, and can halve the birefringence, though they hardly changed a carbonate's.", "The onsets rest on HSE06's gap, which is too narrow in such crystals, and leave out excitons, which lower a real edge and so take back much of that error, or reverse it. In our two tests, that gap lay 0.3 and 0.4 eV above the measured edge of absorption.", "Coordinates of k are in the reciprocal axes of the conventional cell.", "The remaining notes are on the crystal's structure and ground state.", "In a crystal of molecules, the gap in r²SCAN+rVV10 was typically 35 to 45% narrower than by G₀W₀ in our tests."], "structure": {"cell": {"a": 7.602, "b": 7.854, "c": 13.688, "beta": 93.72}, "sites": [["C", "2a", 0.0078, 0, 0.3331], ["C", "2a", 0.033, 0.7601, 0.5799], ["C", "2a", 0.0829, 0.5927, 0.5999], ["C", "2a", 0.1043, 0.3328, 0.3723], ["C", "2a", 0.1195, 0.3106, 0.9816], ["C", "2a", 0.1484, 0.0679, 0.2849], ["C", "2a", 0.1931, 0.2375, 0.3056], ["C", "2a", 0.2787, 0.6908, 0.8615], ["C", "2a", 0.342, 0.8099, 0.9302], ["C", "2a", 0.3622, 0.2081, 0.0837], ["C", "2a", 0.3916, 0.7955, 0.2761], ["C", "2a", 0.3968, 0.5817, 0.819], ["C", "2a", 0.4255, 0.0521, 0.6085], ["C", "2a", 0.4231, 0.0882, 0.1546], ["C", "2a", 0.4234, 0.8208, 0.3768], ["C", "2a", 0.4523, 0.0273, 0.7089], ["C", "2a", 0.4549, 0.6476, 0.2338], ["C", "2a", 0.487, 0.1991, 0.5655], ["C", "2a", 0.4787, 0.3195, 0.0421], ["H", "2a", 0.018, 0.7756, 0.0326], ["H", "2a", 0.1004, 0.8324, 0.5263], ["H", "2a", 0.1438, 0.4635, 0.3868], ["H", "2a", 0.1291, 0.4457, 0.0007], ["H", "2a", 0.139, 0.6838, 0.8401], ["H", "2a", 0.1907, 0.5342, 0.5642], ["H", "2a", 0.1904, 0.2871, 0.9159], ["H", "2a", 0.2528, 0.8977, 0.9629], ["H", "2a", 0.3008, 0.2951, 0.2695], ["H", "2a", 0.354, 0.9573, 0.5644], ["H", "2a", 0.3481, 0.4888, 0.7653], ["H", "2a", 0.3765, 0.9364, 0.4097], ["H", "2a", 0.4018, 0.914, 0.7426], ["H", "2a", 0.4305, 0.626, 0.1557], ["H", "2a", 0.4314, 0.4132, 0.9887], ["H", "2a", 0.4626, 0.2204, 0.4874], ["P", "2a", 0.2595, 0.939, 0.1959], ["O", "2a", 0.1862, 0.2063, 0.0609], ["Br", "2a", 0.0647, 0.2709, 0.6913]], "relaxed_in": "r²SCAN+rVV10", "starting_structure": "a measured one from the Crystallography Open Database"}, "values": {"refractive_index_at_long_wavelengths": 1.81, "electronic_permittivity": 3.28, "refractive_index_at_589_nm": 1.87, "refractive_index_at_589_nm_by_polarisation": {"at 39° from c": 1.8, "at 35° from a": 1.89, "along b": 1.92}, "birefringence_at_long_wavelengths": 0.109, "birefringence_at_589_nm": 0.125, "abbe_number": 19, "onset_of_direct_absorption_at_1_per_μm_eV": 4.15, "onset_above_band_gap_eV": 0.0, "onset_of_direct_absorption_at_10_per_μm_eV": 4.17, "direct_absorption_at_589_nm_per_μm": 0, "efficiency_of_an_ideal_solar_cell_0.5_μm_thick_by_direct_absorption_percent": 0.0}, "ground_state": {"method": "r²SCAN+rVV10", "program": "dft", "energy_above_hull_meV_per_atom": 224, "magnetic_order": "none"}, "notes_on_the_results": {"notes": ["Every transition is moved up by 0.77 eV, which makes the least direct gap 4.15 eV, as in HSE06. That is also its band gap.", "The transition across r²SCAN+rVV10's least direct gap, at the zone-boundary point k = (0.5, 0, 0), is weak: its Kane energy 2|p|²/m is 0.79 eV, as a mean over polarisations. The first transition at that point whose mean Kane energy is 1 eV or more lies 1.09 eV higher. But absorption is strong just above that gap, so the transition across the least direct gap doesn't describe the edge.", "The polarisations' onsets lie close together: their spread, from where one reaches 1 per μm to where all do, is 0.07 eV.", "Up to 11 eV, the mean ε₂, smoothed by 0.1 eV, has peaks of 2.4 at 4.4 eV, 6.0 at 5.9 eV and 1.6 at 8.9 eV."]}, "run_times": {"this_property": ["HSE06 single point with band energies (76 atoms, 8 k-points, bands at 5 k-points): 63 s on 32 vCPUs (Intel Xeon).", "r²SCAN+rVV10 single point with independent-particle optics (76 atoms, 24 k-points, 12-point k-mesh for the optics, 301 bands, k·p interpolation between the k-points): 1.8 min on 16 vCPUs (Intel Xeon).", "r²SCAN+rVV10 single point with independent-particle optics (76 atoms, 24 k-points, 1 k-point for the optics, 109 empty bands): 72 s on 16 vCPUs (Intel Xeon).", "Together these used 82 vCPU-minutes."]}}